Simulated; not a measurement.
{"formula": "FrSb(PO4)2", "space_group": "P-3", "property": "relaxed structure and formation energy", "method": {"name": "r²SCAN", "program": "dft", "known_error": "On oxides and halides in our tests, it missed measured formation enthalpies by 0.07 eV per atom and volumes by 1% on average."}, "notes": ["A learned potential took the relaxation's first steps, and DFT finished it. No distortion of lower symmetry was looked for, except any that an order of spins or orbitals brings, so the crystal may be unstable against one.", "The values with spin–orbit coupling rest on a further run, with no atom moved. All the others leave it out.", "The hull is built from a list of measured and predicted phases of these elements, in the same method. Most of those were relaxed by a learned potential and then loosely by DFT, which in a few left the potential's cell as it was.", "A label such as O1 counts that element's sites, in the structure's order.", "Our list of phases has no other structure of this formula, so none was compared.", "Nearly all the compounds of Fr from which the hull is built are copies of like elements' compounds, so a missing competing phase is likelier than usual.", "Francium has no stable isotope, so this crystal is radioactive.", "The gap in r²SCAN is typically 20 to 30% too narrow, by our tests."], "values": {"formation_energy_eV_per_atom": -2.174, "energy_above_hull_meV_per_atom": 0, "band_gap_eV": 4.07, "gap_is_direct": false, "least_direct_gap_eV": 4.2, "density_g_per_cm3": 4.58, "volume_Å3_per_atom": 16.16, "magnetic_order": "none", "formation_energy_with_spin_orbit_eV_per_atom": -2.17, "band_gap_with_spin_orbit_eV": 4.02, "least_direct_gap_with_spin_orbit_eV": 4.16, "dimensions_of_bonding": 3, "is_polar": false, "nearest_neighbours_Å": {"P–O": 1.48, "Sb–O": 1.96, "Fr–O": 3.19}, "neighbours": {"Fr": "6 O at 3.19 Å [FrO₆ octahedron, angles 81 to 99°; 6 more O at 3.91 Å]", "Sb": "6 O at 1.96 Å [SbO₆ octahedron]", "P": "4 O (1 at 1.48 and 3 at 1.56 Å)", "O1": "1 P at 1.48 Å and 3 Fr at 3.19 Å", "O2": "1 P at 1.56 Å and 1 Sb at 1.96 Å (P–O–Sb 139°)"}, "lowest_mixture_of_other_formulas": [{"formula": "SbO(PO4)", "space_group": "C2/c", "share_of_atoms": 0.583, "formation_energy_eV_per_atom": -1.939, "structure_is_from": "the Materials Project"}, {"formula": "FrPO3", "space_group": "P2_1/c", "share_of_atoms": 0.417, "formation_energy_eV_per_atom": -2.415, "structure_is_by_analogy": true}], "energy_above_that_mixture_meV_per_atom": -37}, "structure": {"cell": {"a": 4.861, "c": 9.475}, "sites": [["Fr", "1a", 0, 0, 0], ["Sb", "1b", 0, 0, 0.5], ["P", "2d", "1/3", "2/3", 0.3168], ["O", "2d", "1/3", "2/3", 0.1607], ["O", "6g", 0.0563, 0.35, 0.3775]], "relaxed_in": "r²SCAN", "before_relaxation": {"source": "a guess, made by putting other elements into another crystal's structure, with its cell estimated from like compounds, by learned potentials and a fit to DFT's volumes", "space_group": "P-3", "cell": {"a": 4.878, "c": 9.358}, "sites": [["Fr", "1a", 0, 0, 0], ["Sb", "1b", 0, 0, 0.5], ["P", "2d", "1/3", "2/3", 0.3125], ["O", "2d", "1/3", "2/3", 0.1535], ["O", "6g", 0.0533, 0.3502, 0.3743]]}}, "notes_on_the_results": {"notes": ["Through its 6 O, Sb shares corners with 6 P. Through its 4 O, P shares corners with 3 Sb. That count leaves out Fr.", "The formation energy is relative to bcc Fr (a calculated form, as the solid has never been made), rhombohedral Sb, black P (measured enthalpies usually start from red P or else from white P, which lies higher) and O₂ molecules.", "The relaxed crystal is itself among the listed phases, one built by analogy with a form of CsSbP₂O₈.", "No moments survive from a start with parallel spins.", "The band gap is indirect, from A to Γ. The least direct gap lies at a point near k = (0, 0, 0.22). Here k is in the reciprocal axes of the conventional cell."]}, "run_times": {"relaxation_and_ground_state": ["The learned potential PET-MAD, first guess at the structure, which DFT may not use (12 atoms): 13 s on 4 vCPUs (AMD EPYC).", "r²SCAN single point, 3 runs (12 atoms): from 8 s (36 k-points) to 26 s (243 k-points) on 4 vCPUs (Intel Xeon), summing to 60 s.", "r²SCAN relaxation (12 atoms, 75 k-points, 7 steps): 76 s on 4 vCPUs (Intel Xeon).", "r²SCAN single point with band energies, 3 runs (12 atoms, 75 k-points): from 16 s (bands at 7 k-points) to 26 s (bands at 71 k-points) on 4 vCPUs (Intel Xeon), summing to 65 s.", "r²SCAN+SOC single point with band energies (12 atoms, 36 k-points, bands at 11 k-points): 25 s on 16 vCPUs (Intel Xeon).", "Together these used 21 vCPU-minutes."]}}